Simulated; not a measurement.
{"formula": "Ba4Ta2O9", "space_group": "P6_3/m", "property": "Bader charges", "method": {"name": "r²SCAN, with Bader's analysis of the density", "program": "our DFT code", "known_error": "In our tests on over 100 crystals, our DFT code's and VASP's mean charges of an element differed by 0.01 e in the median, and by about 0.3 e at most, in perchlorates, where our DFT code's match a calculation with all the electrons."}, "notes": ["Sites are numbered by element in the order of the structure's list, and are given only where an element's atoms differ by 0.05 e or more.", "A Bader charge is not an oxidation state: in a salt it's usually smaller, and in an alloy it also counts how the atoms share the space.", "Our own script averages the atoms' charges, and gives any maximum of the density on a bond between two like atoms of a non-metal or metalloid to those atoms.", "The values leave out spin–orbit coupling.", "The remaining notes are on the crystal's structure and ground state.", "In a wide-gap oxide of Ti, V, Nb, Ta, Mo or W, the gap in r²SCAN is typically 0 to 15% below the measured edge of absorption, by our tests."], "values": {"mean_charges_e": {"Ba": 1.6, "Ta": 2.91, "O": -1.36}, "charges_of_unlike_sites_e": {"O1": -1.4, "O2": -1.33}, "mean_basin_volumes_Å3": {"Ba": 25.4, "Ta": 9.4, "O": 16.2}}, "structure": {"cell": {"a": 6.095, "c": 16.528}, "sites": [["Ba", "2a", 0, 0, 0.25], ["Ba", "2b", 0, 0, 0], ["Ba", "4f", "1/3", "2/3", 0.1336], ["Ta", "4f", "1/3", "2/3", 0.6596], ["O", "6h", 0.4738, 0.046, 0.25], ["O", "12i", 0.1089, 0.3562, 0.6084]], "relaxed_in": "r²SCAN", "starting_structure": "a calculated one from the Materials Project"}, "ground_state": {"method": "r²SCAN", "program": "our DFT code", "energy_above_hull_meV_per_atom": 0, "magnetic_order": "none"}, "notes_on_the_results": {"notes": ["The remaining notes are on the crystal's structure and ground state.", "The crystal's relaxation began in space group P2_1/c with 60 atoms in the primitive cell, and ended within 0.03 Å of the higher symmetry of space group P6_3/m."]}, "run_times": {"this_property": ["Our DFT code, r²SCAN single point with Bader charges (30 atoms, 108 k-points): 16 s on 16 vCPUs (AMD EPYC)."]}}